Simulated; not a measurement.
{"formula": "TaN", "space_group": "P-6m2", "property": "dilute substitutional solute", "of": {"solute": "Sn"}, "method": {"name": "r²SCAN supercell, relaxed in a fixed cell and corrected for its strain", "program": "dft", "known_error": "In pure non-magnetic metals, plain r²SCAN missed 22 measured heats of solution by 0.13 eV on average and up to 0.5, 32 changes of volume by 0.6 Å³ and up to 3.8, with transition metals' the worst, and 18 bindings with a vacancy by 0.07 eV and up to 0.2, and all three heats at saturation were 0.3 to 0.7 eV too high; no compound was checked."}, "notes": ["One atom of Sn took the place of one of Ta or N in a supercell of 64 atoms that repeats every 9.7 Å, and the atoms were relaxed in the fixed cell. Each of two unlike sites was calculated.", "No site between the atoms was calculated. Each relaxation kept its starting symmetry, so a lower form with less would have been missed. Zero-point motion and the entropy of vibrations are left out.", "The values leave out spin–orbit coupling.", "The remaining notes are on the crystal's structure and ground state.", "A real form can lie above another if it is made at high pressure or temperature. DFT can also misrank two forms, as r²SCAN puts rutile above anatase, and hcp Co above bcc."], "values": {"replaces": "Ta", "heat_of_solution_from_its_element_eV": 3.96, "chemical_potential_of_the_replaced_atom_for_that_heat_from_its_element_eV": -1.59, "heat_of_solution_at_saturation_eV": 3.96, "change_of_volume_Å3_per_solute_atom": 4.6}, "structure": {"cell": {"a": 2.936, "c": 2.885}, "sites": [["Ta", "1a", 0, 0, 0], ["N", "1d", "1/3", "2/3", 0.5]], "relaxed_in": "r²SCAN", "starting_structure": "a measured one from the Crystallography Open Database"}, "ground_state": {"method": "r²SCAN", "program": "dft", "energy_above_hull_meV_per_atom": 22, "magnetic_order": "none"}, "notes_on_the_results": {"notes": ["Its heat of solution on Ta is 3.96 eV, counted from grey Sn (space group Fd-3m). That is for the growth of the host that favours the solute most, with a chemical potential, counted from the element at 0 K, of −1.59 eV for Ta, in equilibrium with solid Ta₃N₅ from the Materials Project. It would be 10.14 eV on N, in the growth that favours each. So those differences aren't site preferences. In a growth in which the host is poorest in Ta, the Sn prefers the site of Ta to that of N by 7.33 eV. In a growth in which the host is poorest in N, the Sn prefers the site of Ta to that of N by 5.02 eV. None of the compounds of Sn that were calculated would form first in that growth, so the heat at saturation is the same. The higher that is, the less dissolves. r²SCAN puts grey tin about 0.1 eV too low beside the metal, which raises a heat that is counted from it.", "Relaxing moves the nearest atoms: 6 N by 0.14 Å outwards on average. By the cell's stress and the host's bulk modulus, each atom of Sn would swell the crystal by 4.6 Å³, or 42% of a mean atom's volume. For the fixed cell's strain, 0.02 eV has been taken off its energy there. No moment was put on the solute.", "The remaining notes are on the crystal's structure and ground state.", "The crystal lies 22 meV per atom above another structure of this formula, a measured one (COD 2106407) in space group P-62m."]}, "run_times": {"this_property": ["Choice of a supercell: 3 s on 16 vCPUs (Intel Xeon).", "r²SCAN single point, 3 runs (2 atoms, 6,912 k-points): 11 to 13 s each on 4 vCPUs (Intel Xeon), summing to 36 s.", "r²SCAN single point, 4 runs (64 atoms): from 76 s (3×3×3 k-mesh, spin-polarised) to 2.9 min (6×6×6 k-mesh) on 16 vCPUs (AMD EPYC), summing to 8.3 min.", "r²SCAN relaxation in a fixed cell, 4 runs (64 atoms, 3×3×3 k-mesh): from 42 s (4 steps) to 55 s (6 steps) on 16 vCPUs (AMD EPYC), summing to 3.2 min.", "Together these used 3.1 vCPU-hours.", "Its runs, timed or not, include those on the perfect crystal, but not any shared ones behind its elements' energies and its competing phases."]}}